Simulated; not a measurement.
{"property": "core-level binding energies and their shifts (XPS)", "surface": "amorphous HfO₂ with 6.7 OH per nm²", "species": "HNMe2 (dimethylamine), adsorbed whole. Its N is bonded to 1 Hf of the surface.", "structure_from": "r²SCAN+rVV10 in our DFT code relaxed it, after a search with a learned potential. It's the lowest structure found in which the adsorbate stays whole, and its reactions, which may lead lower, weren't searched for. In that functional it lies at -1.36 eV from the clean slab and the free adsorbate.", "series": ["Core levels after adsorption of ammonia and the methylamines on amorphous HfO₂ with 6.7 OH per nm², changing the number of methyl groups", "Core levels after adsorption of the secondary amines on amorphous HfO₂ with 6.7 OH per nm², changing the alkyl groups", "Core levels after adsorption of HNMe2 on hydroxylated amorphous oxides, changing the oxide", "Core levels after adsorption of HNMe2 on hydroxylated HfO₂, changing its form and face", "Core levels after adsorption of HNMe2 on amorphous HfO₂, changing how the surface is ended"], "slab": "The slab was cut from a glass that the learned potential PET-MAD-S 1.6 quenched from the melt, and that r²SCAN+rVV10 relaxed to zero stress. Its lower part is held, and carries three split water molecules. That potential placed the water, and annealed the slab, and r²SCAN+rVV10 then chose among several forms. Here its cell has 63 O, 28 Hf, 21 H, 2 C and N in all, on 1.19 nm², which makes 0.84 of the added species per nm². This is one patch of 1.2 nm² of one glass, whose sites differ from each other and from other patches'.", "definition": "A binding energy is the energy that takes one electron out of that atom's core shell, with the other electrons relaxed and the nuclei held, as in the main line of an X-ray photoelectron spectrum (XPS). It counts from the clean face's vacuum level, with the substrate's own lines held where they are on the clean face, as spectra are aligned in practice. A measured spectrum counts from the sample's Fermi level, and so lies several eV lower, so it's the distances between the lines here, the substrate's included, that compare with one. A shift is this line less the other, so that a positive one is a higher binding energy. Its initial-state part is the change in the depth of the shell's Kohn–Sham level without a hole, and its final-state part is the rest, which is negative where the hole is better screened. Satellites, multiplets and vibrations are left out.", "method": "Plane-wave PAW DFT in VASP 6.6.1, in r²SCAN, HSE06 and PBEsol, all on that one structure, with a cutoff of 450 eV, real-space projectors, Gaussian smearing of 0.05 eV, the Γ point, and the Coulomb kernel cut off across the vacuum. The PAW files are O, Hf_sv_GW, H, C and N_GW. Each energy is the difference of two self-consistent total energies, with and without the hole (ΔSCF). The hole is spherical and has no spin, and the rest of the core is frozen. The runs have no spin. The electron leaves the slab. Our own classical correction turns the thin slab, with a hole in every cell, into a thick solid with one hole. It treats the hole as a charge in a layered dielectric (after Komsa and Pasquarello, Phys. Rev. Lett. 110, 095505, 2013), whose permittivity is the slab's own answer to a field in r²SCAN. With a hole the bands' fillings are held, with few or no empty bands, so VASP's warnings of too few bands and of their order are expected. The energy is minimised until a step gains under 3 meV, or for at most 16 steps (twice, if those still gain over 30), in PBEsol from the ground state's orbitals, and then in each other functional from the last one's. That aims at the state which grows out of the ground state, though where the hole pulls an empty level down, electrons can drift into it. Charges are Bader's, from critic2, and count the hole's own. They're only a rough guide to a shift, since a hole makes its atom's basin swell, and the border between two atoms of one element moves easily. So a species' gain of Bader electrons overstates what the hole draws from the slab, most of all where its atom is bonded to the surface. A bond here is a distance within about 0.4 Å of the sum of two covalent radii.", "scale": "The calculation gives only differences, so each functional is made to match one measured line of each element, which no shift depends on: N 1s at 405.52 eV in NH3 gas (as given by Jana and Herbert, 2023); C 1s at 290.84 eV in CH4 gas (as given by Wang and Chong, 2025); Hf 4f7/2 at 14.2 eV from the Fermi level in hafnium (as given by the X-Ray Data Booklet), with HSE06 made to match r²SCAN on HfCl4 gas instead; O 1s at 539.9 eV in H2O gas (as given by Ozaki et al., 2016). ", "known_errors": "Our lab check was on OH, water and small molecules on oxides, half of them on TiO₂. r²SCAN missed 14 measured shifts between two lines of one element in one sample by 0.30 eV on average, or 11% of their mean size (HSE06 by 0.31 eV and PBEsol by 0.29 eV), and by 1.1 at most, and had the right sign in 14 of the 14 of 0.2 eV or more. It missed 4 distances between lines of unlike elements by 0.34 eV on average, or 0.16% (HSE06 by 0.26 eV and PBEsol by 0.53 eV), and by 0.5 at most. That met our own marks. It had no case like this one, with such a species on this sort of substrate, so these values' errors may be larger. A transition metal's own line in a compound is less sure: r²SCAN missed 6 measured shifts of Ti, Cr, Fe and Co between gases by 0.45 eV on average, or 18% (HSE06 by 0.30 eV). The scale of Hf is set in a metallic crystal, and carries over to other materials less well. On such scales r²SCAN's binding energies of gases were off from measurements by -0.1 to +0.1 eV for Sn, -1.2 to -0.3 eV for Ti, -1.1 to -0.3 eV for Cr, +0.3 to +0.4 eV for Fe and +0.2 to +0.9 eV for Co (at most 0.3%), and no other element was tested. A distance between such a line and another element's has that error too, and shifts between like compounds should be surer. On the molecules by which we chose the PAW files, r²SCAN's shifts differed on average from those of all-electron PySCF, whose whole core relaxes, by 0.04 eV for N (1%; 8 molecules; 0.02 eV in the final-state part alone), 0.05 eV for C (1%; 10 molecules; 0.03 eV in the final-state part alone), 0.04 eV for Hf (2%; 3 molecules; 0.25 eV in the final-state part alone) and 0.03 eV for O (2%; 8 molecules; 0.05 eV in the final-state part alone). In tests on a few insulators and semiconductors, a line moved by 0.03 eV on average and 0.16 at most with the holes twice as far apart, at the same coverage (21 holes, in PBEsol); by 0.03 eV on average and 0.10 at most with a thicker slab (9 holes, in PBEsol); by 0.01 eV on average and 0.08 at most with a finer k-mesh (15 holes, in PBEsol); by 0.03 eV on average and 0.13 at most with a cutoff of 600 eV and exact projectors (9 holes, in r²SCAN). Between our thin slabs of one compound, the distance of the substrate's own lines from each other varies by up to about 0.4 eV (0.7 in SrTiO₃). No shift of a surface species from a free molecule was checked against measurements, and such a one also has the error of the face's vacuum level. The lines are for this coverage, and include the field of the species in the other cells. In three PBEsol tests outside metals, a quarter of the coverage moved a line by 0.14 to 0.37 eV, or 14 to 27% of the species' change to the vacuum level. A line also depends on its structure: bonds 0.02 Å shorter moved one molecule's Hf 4f by 0.22 eV.", "substrate": {"about": "Its own lines are of a hole on one atom near the clean slab's middle, which is only 6 Å under its outermost atoms, moved by their initial-state shifts to the mean of that element's atoms there.", "binding_energy_eV": {"Hf 4f7/2": {"r²SCAN": 20.53, "HSE06": 20.5, "PBEsol": 20.19}, "O 1s": {"r²SCAN": 534.35, "HSE06": 534.35, "PBEsol": 534.51}}, "standard_deviation_of_those_atoms'_levels_in_r²SCAN_eV": {"Hf": 0.2, "O": 0.3}, "electronic_permittivity_in_the_slab's_middle_in_r²SCAN": 4.4, "change_of_the_vacuum_level_from_the_clean_face's_in_r²SCAN_eV": -0.4}, "lines": [{"line": "N 1s", "atom": "N1", "which_is": "N in HNMe2, bonded to H and 2 C, and to Hf of the surface", "atoms_like_it_with_itself": 1, "bond_lengths_ang": {"H": [1.02], "C": [1.47, 1.47], "surface Hf": [2.43]}, "height_over_the_clean_face's_outermost_heavy_atom_ang": -1.2, "binding_energy_eV": {"r²SCAN": 404.76, "HSE06": 404.84, "PBEsol": 404.77}, "shifts": [{"from": "free HNMe2's N bonded to H and 2 C", "eV": {"r²SCAN": -0.1, "HSE06": -0.03, "PBEsol": -0.19}, "initial-state_part_in_r²SCAN_eV": 1.5, "final-state_part_in_r²SCAN_eV": -1.6}], "in_r²SCAN": {"bader_charge_without_and_with_the_hole_e": [-1.19, -1.18], "species'_gain_of_bader_electrons_with_the_hole": 0.15, "correction_for_the_hole's_images_already_included_eV": 2.68}}, {"line": "C 1s", "atom": "C2", "which_is": "C in HNMe2, bonded to 3 H and N", "atoms_like_it_with_itself": 2, "bond_lengths_ang": {"H": [1.09, 1.09, 1.1], "N": [1.47]}, "height_over_the_clean_face's_outermost_heavy_atom_ang": -0.2, "binding_energy_eV": {"r²SCAN": 290.77, "HSE06": 290.82, "PBEsol": 290.68}, "shifts": [{"from": "free HNMe2's C bonded to 3 H and N", "eV": {"r²SCAN": -0.63, "HSE06": -0.6, "PBEsol": -0.73}, "initial-state_part_in_r²SCAN_eV": 0.65, "final-state_part_in_r²SCAN_eV": -1.28}], "in_r²SCAN": {"bader_charge_without_and_with_the_hole_e": [0.33, -0.79], "species'_gain_of_bader_electrons_with_the_hole": 0.11, "correction_for_the_hole's_images_already_included_eV": 2.81}}, {"line": "Hf 4f7/2", "atom": "Hf3", "which_is": "surface Hf bonded to 6 O, and to N of the species", "atoms_like_it_with_itself": 1, "bond_lengths_ang": {"O": [2.02, 2.06, 2.08, 2.13, 2.23, 2.26], "species N": [2.43]}, "height_over_the_clean_face's_outermost_heavy_atom_ang": -3.2, "binding_energy_eV": {"r²SCAN": 20.71, "HSE06": 20.7, "PBEsol": 20.35}, "shifts": [{"from": "the substrate's own line", "eV": {"r²SCAN": 0.19, "HSE06": 0.2, "PBEsol": 0.16}, "initial-state_part_in_r²SCAN_eV": 0.13, "final-state_part_in_r²SCAN_eV": 0.06}], "in_r²SCAN": {"bader_charge_without_and_with_the_hole_e": [2.62, 2.76], "correction_for_the_hole's_images_already_included_eV": 2.39}}], "agreement_of_the_functionals": {"shifts_whose_sign_they_agree_on": 2, "shifts_whose_sign_they_disagree_on": 0, "other_shifts_within_0.1_eV_of_zero_in_one_or_more": 1, "their_mean_span": "0.11 eV, or 35% of the shifts' mean size"}, "clean_face's_top_atoms'_binding_energies_in_r²SCAN_eV": ["Hf bonded to 6 O, 3.3 Å deep: 20.79", "Hf bonded to 7 O, 3.3 Å deep: 20.74"], "structure": {"about": "In Å, with z along the outward normal. The atoms with lines are numbered, and the rest of the species and the slab's nearest atoms follow.", "cell_ang": [[11.045, 0.0, 0.0], [-0.301, 10.819, 0.0], [0.0, 0.0, 24.0]], "atoms": ["N1 0.00 0.00 0.00", "C2 0.45 -1.04 0.95", "Hf3 -0.62 -1.07 -2.09", "C 0.95 1.12 -0.05", "H 0.56 1.89 -0.71", "H 1.12 1.54 0.95", "H 1.90 0.75 -0.43", "H -0.90 0.36 0.32", "H -0.27 -1.85 0.97", "H 0.57 -0.63 1.96", "H 1.41 -1.42 0.60", "O -1.59 -1.57 -3.79", "O 0.29 0.49 -3.09", "O 1.40 -1.53 -1.96", "O -2.21 -1.45 -0.73", "O -2.00 0.68 -2.20", "O -0.31 -3.27 -2.47", "O -0.27 3.47 -2.53", "H -2.35 -2.39 -0.53", "O -3.54 1.55 0.29", "O 4.03 0.02 -2.26", "O 2.40 1.94 -3.13", "Hf 2.22 -0.16 -3.37", "Hf 1.66 3.93 -2.77", "O -1.65 -4.41 -0.38", "Hf -3.66 0.10 -1.29", "H -3.76 1.48 1.22", "H 4.17 2.93 0.26", "Hf 4.34 2.10 -2.20", "Hf -0.89 -3.31 -4.57", "O 4.84 2.34 -0.10", "O 3.23 3.81 -1.52", "Hf -1.08 1.90 -3.73", "Hf 1.89 -3.45 -2.59"]}, "run_times": ["the ground state of a slab in VASP, in PBEsol and then r²SCAN and then HSE06, with its answer to a field (115 atoms): 2,111 s on 16 vCPUs (AMD EPYC).", "a core hole of a slab in VASP, in PBEsol and then r²SCAN and then HSE06, 3 runs (115 atoms): 1,371 to 1,758 s each on 16 vCPUs (AMD EPYC)."]}